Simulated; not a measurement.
{"formula": "LaAu2Al4Si", "space_group": "P4/nmm", "property": "relaxed structure and formation energy", "method": {"name": "r²SCAN", "program": "our DFT code", "known_error": "On alloys and other crystals with few anions or none in our tests, it missed measured formation enthalpies by 0.05 eV per atom and volumes by 1.5% on average. Its competing phases and elements may have used one too. Put on one zero, their energies agreed within 0.13 meV per atom in nine of ten, but about one magnetic run in fifty ended in another state."}, "notes": ["A learned potential took the relaxation's first steps, and DFT finished it. No distortion of lower symmetry was looked for, except any that an order of spins or orbitals brings, so the crystal may be unstable against one.", "The values with spin–orbit coupling rest on a further run, with no atom moved. All the others leave it out. In our tests on six compounds, our DFT code and VASP differed by 0.01 eV per atom on average in the coupling's effect on the formation energy.", "The hull is built from a list of measured and predicted phases of these elements, in the same method. Most of those were relaxed by a learned potential and then loosely by DFT, which in a few left the potential's cell as it was.", "In our tests the cohesive energies of 22 transition metals missed by 0.4 eV per atom on average, and a compound carries its elements' errors in proportion.", "The states at the Fermi level are averaged over about 0.1 eV.", "A label such as Au1 counts that element's sites, in the structure's order.", "The formation energy is relative to double hcp La, fcc Au, fcc Al and diamond Si.", "Our list of phases has no other structure of this formula, so none was compared."], "values": {"formation_energy_eV_per_atom": -0.668, "energy_above_hull_meV_per_atom": 0, "cohesive_energy_eV_per_atom": 4.39, "band_gap_eV": 0.0, "states_at_fermi_level_per_eV_per_atom": 0.21, "unenhanced_sommerfeld_coefficient_mJ_per_K2_per_mol_of_atoms": 0.49, "density_g_per_cm3": 7.24, "volume_Å3_per_atom": 19.19, "magnetic_order": "none", "formation_energy_with_spin_orbit_eV_per_atom": -0.7, "band_gap_with_spin_orbit_eV": 0.0, "states_at_fermi_level_with_spin_orbit_per_eV_per_atom": 0.19, "dimensions_of_bonding": 3, "is_polar": false, "nearest_neighbours_Å": {"Au–Si": 2.48, "Au–Al": 2.57, "La–Si": 3.29}, "neighbours": {"La": "4 Si at 3.29 Å, 4 Au at 3.30 Å and 8 Al at 3.43 Å", "Au1": "8 Al at 2.60 Å [cube]", "Au2": "1 Si at 2.48 Å, 4 Al at 2.57 Å and 4 La at 3.30 Å", "Al": "3 Au (1 at 2.57 and 2 at 2.60 Å), 1 Si at 2.60 Å, 5 Al (1 at 2.91, 2 at 3.04 and 2 at 3.06 Å) and 2 La at 3.43 Å", "Si": "1 Au at 2.48 Å, 4 Al at 2.60 Å and 4 La at 3.29 Å"}, "lowest_mixture_of_other_formulas": [{"formula": "LaAu4Al8Si", "space_group": "I4/mmm", "share_of_atoms": 0.673, "formation_energy_eV_per_atom": -0.593, "structure_is_by_analogy": true}, {"formula": "La2Au3Al4Si2", "space_group": "Cmmm", "share_of_atoms": 0.211, "formation_energy_eV_per_atom": -0.77, "structure_is_by_analogy": true}, {"formula": "LaAlSi", "space_group": "I4_1md", "share_of_atoms": 0.115, "formation_energy_eV_per_atom": -0.745, "structure_is_from": "the Materials Project"}], "energy_above_that_mixture_meV_per_atom": -21}, "structure": {"origin_choice": 2, "cell": {"a": 6.103, "c": 8.241}, "sites": [["La", "2a", 0.75, 0.25, 0], ["Au", "2b", 0.75, 0.25, 0.5], ["Au", "2c", 0.25, 0.25, 0.1523], ["Al", "8j", -0.0006, -0.0006, 0.6763], ["Si", "2c", 0.25, 0.25, 0.8516]], "relaxed_in": "r²SCAN", "before_relaxation": {"source": "a calculated one from the Open Quantum Materials Database", "space_group": "P4/nmm", "origin_choice": 2, "cell": {"a": 6.144, "c": 8.253}, "sites": [["La", "2a", 0.75, 0.25, 0], ["Au", "2b", 0.75, 0.25, 0.5], ["Au", "2c", 0.25, 0.25, 0.1519], ["Al", "8j", 0.0003, 0.0003, 0.6776], ["Si", "2c", 0.25, 0.25, 0.8509]]}}, "notes_on_the_results": {"notes": ["The relaxed crystal is itself among the listed phases, one from OQMD.", "No lower state came from starting with parallel spins.", "Its electrons could fill whole bands, but these overlap the next by at least 1.38 eV."]}, "run_times": {"relaxation_and_ground_state": ["The learned potential PET-MAD, first guess at the structure, which DFT may not use (16 atoms): 16 s on 4 vCPUs (AMD EPYC).", "Our DFT code, r²SCAN single point, 5 runs (16 atoms): from 11 s (96 k-points, light settings) to 22 s (294 k-points) on 4 vCPUs, summing to 87 s.", "Our DFT code, r²SCAN relaxation (16 atoms, 150 k-points, 6 steps): 12 s on 16 vCPUs (AMD EPYC).", "Our DFT code, r²SCAN single point with band energies (16 atoms, 150 k-points, bands at 93 k-points): 16 s on 16 vCPUs (AMD EPYC).", "Our DFT code, r²SCAN single point with density of states (16 atoms, 64 k-points, 512-point k-mesh for the density of states): 12 s on 16 vCPUs (AMD EPYC).", "Our DFT code, r²SCAN+SOC single point with density of states (16 atoms, 64 k-points, 512-point k-mesh for the density of states): 31 s on 16 vCPUs (AMD EPYC).", "Together these used 26 vCPU-minutes."]}}